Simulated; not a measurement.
{"formula": "Ba2CaUO6", "space_group": "P2_1/c", "property": "orbital make-up of the electronic states", "method": {"name": "r²SCAN, with Löwdin's projections of the states", "program": "our DFT code", "known_error": "In our tests on 61 crystals, our DFT code and VASP agreed within 0.05 eV on a centre and 1 point on a share nine times in ten, but another choice of orbitals often changes a share by 10 to 60% of itself, and typically moves a centre by 0.1 eV, or by 0.3 for an early metal's d and 0.7 for a metal's p."}, "notes": ["Our DFT code projects the states on free atoms' orbitals, made orthogonal by Löwdin's method, and our own script averages over energy, so counts and shares are approximate.", "A shell's centre is the mean energy of the middle 80% of its filled states, over all its element's atoms, and its marks are the means around their 10% and 90% points. Its count includes its share of the bonds, so a formally empty shell has one too.", "What a shell has below the lowest energy that is counted, as in the 2s bands of N, O and F, is left out, so its count can be short.", "Energies are from the valence-band top, and states are counted down to −12 eV, or −17 for Ba 5p. A shell may have gaps between its marks, so its centre is a mean and needn't be a level. Weight in a distant band can pull a mark far out, and the centre too.", "In reality the 5f states of U are much changed by spin–orbit coupling and by correlation, which are left out, so their figures are only a rough guide.", "The shares of the highest filled and the lowest empty state are means over any states that are degenerate with them. Those within 0.3 eV can differ, since a flatter band nearby can outweigh that state.", "The rest of the states lies in shells that aren't named, such as most elements' outer s, or in no orbital, as between the atoms. Most metals' empty p shells aren't projected on, so their neighbours' counts and shares take in part of that weight.", "The empty d shells of Ba and Ca are projected on for the shares, and not for the counts.", "The d shells of Ba, Ca and U are wide enough to take in part of the neighbours' states, so their weight in the filled states can be too high.", "These states are calculated without spin–orbit coupling, which would split Ba 5p.", "The remaining notes are on the crystal's structure and ground state.", "Where empty 5f levels set the gap, that in r²SCAN can be far narrower than a hybrid functional's, and we haven't tested it against measurement.", "With spin–orbit coupling a gap in r²SCAN is usually too narrow, so it needn't be nearer the real one than the gap without."], "structure": {"cell": {"a": 6.17, "b": 6.131, "c": 10.623, "beta": 125.37}, "sites": [["Ba", "4e", 0.2552, 0.0179, 0.7496], ["Ca", "2a", 0, 0, 0], ["U", "2d", 0.5, 0, 0.5], ["O", "4e", 0.1937, 0.012, 0.2649], ["O", "4e", 0.2792, 0.7141, 0.0367], ["O", "4e", 0.3271, 0.2402, 0.0396]], "relaxed_in": "r²SCAN", "starting_structure": "a calculated one from the Materials Project"}, "values": {"filled_shells": {"Ba 5p": {"electrons_per_atom": 5.9, "centre_eV": -10.73, "lower_mark_eV": -10.9, "upper_mark_eV": -10.1}, "U 6d": {"electrons_per_atom": 1.8, "centre_eV": -2.75, "lower_mark_eV": -5.2, "upper_mark_eV": -2.3}, "U 5f": {"electrons_per_atom": 2.5, "centre_eV": -1.61, "lower_mark_eV": -2.2, "upper_mark_eV": -0.5}, "O 2p": {"electrons_per_atom": 4.9, "centre_eV": -1.62, "lower_mark_eV": -2.9, "upper_mark_eV": -0.3}}, "shares_within_0.3_eV_of_the_valence_band_top_percent": {"O 2p": 83, "U 5f": 6, "Ba 5d": 2, "Ca 3d": 1, "the rest": 8}, "shares_within_0.3_eV_of_the_conduction_band_bottom_percent": {"U 5f": 98, "Ba 5d": 1}, "shares_of_the_highest_filled_state_percent": {"O 2p": 80, "U 5f": 10, "the rest": 10}, "shares_of_the_lowest_empty_state_percent": {"U 5f": 98, "Ba 5d": 1, "the rest": 1}}, "ground_state": {"method": "r²SCAN", "program": "our DFT code", "energy_above_hull_meV_per_atom": 0, "magnetic_order": "none"}, "notes_on_the_results": {"notes": ["The highest energy at which Ba 5p holds most of the states is −10.50 eV, and the next band begins 7.10 eV above that."]}, "run_times": {"this_property": ["Our DFT code, r²SCAN single point with density of states, 2 runs (20 atoms, 48 k-points, 567-point k-mesh for the density of states): 52 to 54 s each on 16 vCPUs (AMD EPYC).", "Of these, the runs added for the analysis of the shells (methods run: r²SCAN) used 14 vCPU-minutes.", "Of these, the runs added for the analysis of the band edges (methods run: r²SCAN) used 14 vCPU-minutes.", "A calculation may also rest on runs that weren't added for it."]}}